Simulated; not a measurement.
{"formula": "AgSbSeS", "space_group": "R3m", "property": "band gap", "method": {"name": "HSE06, without phonons or spin–orbit coupling, but for the values that name the coupling", "program": "dft", "known_error": "In our tests on 80 compounds of Cu or Ag, HSE06 missed the measured gap by 0.35 eV on average, and was usually too narrow."}, "notes": ["HSE06's band edges were sought on its k-mesh, at points where the ground state's bands lie at or near their edges, and where its own levels pointed to a narrower gap. So a place that symmetry doesn't fix is usually taken from those bands, and is only rough.", "The change that spin–orbit coupling makes to the gap is from HSE06 made self-consistent with it.", "Coordinates of k are in the reciprocal axes of the conventional cell."], "caution": "The crystal's structure or ground state is in some doubt; see the notes after the results.", "values": {"band_gap_eV": 1.63, "gap_type": "indirect", "valence_top_at": "near k = (0.33, 0.33, 0)", "conduction_bottom_at": "near k = (0.09, 0.09, 0)", "least_direct_gap_eV": 1.88, "least_direct_gap_at": "near k = (0.33, 0.33, 0)", "band_gap_with_spin_orbit_eV": 1.44, "least_direct_gap_with_spin_orbit_eV": 1.56}, "structure": {"cell": {"a": 4.585, "c": 17.434}, "sites": [["Ag", "3a", 0, 0, 0], ["Sb", "3a", 0, 0, 0.4993], ["Se", "3a", 0, 0, 0.3542], ["S", "3a", 0, 0, 0.8477]], "relaxed_in": "r²SCAN+rVV10", "starting_structure": "a calculated one from the Alexandria database"}, "ground_state": {"method": "r²SCAN+rVV10", "program": "dft", "energy_above_hull_meV_per_atom": 124, "band_gap_eV": 1.32, "band_gap_with_spin_orbit_eV": 1.17, "magnetic_order": "none"}, "notes_on_the_results": {"notes": ["The remaining notes are on the crystal's structure and ground state.", "Another structure of this formula, one from the Materials Project in space group P4/mmm, lies 33 meV per atom below the crystal."]}, "run_times": {"this_property": ["HSE06 single point with band energies, 2 runs (4 atoms): 10 s (49 k-points, bands at 3 k-points) and 23 s (196 k-points, bands at 5 k-points) on 16 vCPUs (AMD EPYC).", "HSE06+SOC single point with band energies (4 atoms, 49 k-points, bands at 3 k-points): 47 s on 16 vCPUs (AMD EPYC).", "Together these used 21 vCPU-minutes."]}}